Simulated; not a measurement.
{"formula": "ZrSiO4", "space_group": "I4_1/amd", "property": "relaxed structure and formation energy", "method": {"name": "r²SCAN", "program": "dft", "known_error": "On oxides and halides in our tests, it missed measured formation enthalpies by 0.07 eV per atom and volumes by 1% on average. Its competing phases and elements may have used one too. Put on one zero, their energies agreed within 0.13 meV per atom in nine of ten, but about one magnetic run in fifty ended in another state."}, "notes": ["A learned potential took the relaxation's first steps, and DFT finished it. No distortion of lower symmetry was looked for, except any that an order of spins or orbitals brings, so the crystal may be unstable against one.", "The hull is built from a list of measured and predicted phases of these elements, in the same method. Most of those were relaxed by a learned potential and then loosely by DFT, which in a few left the potential's cell as it was.", "In our tests the cohesive energies of 22 transition metals missed by 0.4 eV per atom on average, and a compound carries its elements' errors in proportion.", "The formation energy is relative to ω-Zr (lower in r²SCAN than its usual form), diamond Si and O₂ molecules.", "The gap in r²SCAN is typically 20 to 30% too narrow, by our tests."], "values": {"formation_energy_eV_per_atom": -3.422, "energy_above_hull_meV_per_atom": 0, "cohesive_energy_eV_per_atom": 7.04, "band_gap_eV": 5.24, "gap_is_direct": false, "least_direct_gap_eV": 5.46, "density_g_per_cm3": 4.63, "volume_Å3_per_atom": 10.95, "magnetic_order": "none", "dimensions_of_bonding": 3, "is_polar": false, "nearest_neighbours_Å": {"Si–O": 1.62, "Zr–O": 2.14}, "neighbours": {"Zr": "8 O (4 at 2.14 and 4 at 2.28 Å)", "Si": "4 O at 1.62 Å [SiO₄ tetrahedron, angles 97 to 116°]", "O": "1 Si at 1.62 Å and 2 Zr at 2.14 and 2.28 Å"}, "shortest_distances_of_other_pairs_Å": {"Zr–Si": 2.99, "Zr–Zr": 3.63, "Si–Si": 3.63}, "lowest_mixture_of_other_formulas": [{"formula": "SiO2", "space_group": "P3_221", "share_of_atoms": 0.5, "formation_energy_eV_per_atom": -3.021, "structure_is_from": "the Materials Project"}, {"formula": "ZrO2", "space_group": "P2_1/c", "share_of_atoms": 0.5, "formation_energy_eV_per_atom": -3.742, "structure_is_from": "the Materials Project"}], "energy_above_that_mixture_meV_per_atom": -40}, "measured": ["Measured at an unlisted temperature: a = 6.604 Å and c = 5.978 Å (Kolesov et al., European Journal of Mineralogy, 2001; COD 9005518). The relaxed volume is 0.8% larger. In the measured cell, the relaxed fractional coordinates put every atom within 0.01 Å of its measured place.", "The calculation began from the structure of COD 9002555 (Finch et al., American Mineralogist 86, 681, 2001).", "The measured enthalpy of formation is −3.514 eV per atom, taken here to be of the form with space group I4_1/amd (quoted by Shin and Liu, arXiv:0708.4356, 2007).", "The measured band gap is about 7.1 eV, at 10 or 300 K, by synchrotron-excited luminescence spectroscopy, on natural single crystals, taken here to be of the form with space group I4_1/amd (Shchapova et al., Geology of Ore Deposits, 2010).", "The measured bulk modulus is 229.3 GPa, at room temperature, from the elastic constants, on natural single crystals (Münchhalfen and Schreuer, American Mineralogist, 2024).", "The measured isotropic shear modulus is 109.3 GPa, a Voigt-Reuss-Hill average, at room temperature, from the elastic constants, on natural single crystals (Münchhalfen and Schreuer, American Mineralogist, 2024).", "The measured Debye temperature is 718 K, from the elastic constants, on a single crystal (assessed by Robie, USGS Open-File Report 88-663, 1988).", "The measured heat capacity is 16.45 J/(K·mol of atoms), at 298 K (quoted by the CRC Handbook of Chemistry and Physics, 2000).", "The measured standard entropy is 14.02 J/(K·mol of atoms), at 298 K (quoted by the CRC Handbook of Chemistry and Physics, 2000).", "The measured linear thermal expansion is 3.4 × 10⁻⁶/K, at 298 K, by diffraction, on a powder (assessed by Ehlers et al., American Mineralogist, 2022).", "The measured linear thermal expansion is 4.9 × 10⁻⁶/K, along c, at 298 K, by diffraction, on a powder (assessed by Ehlers et al., American Mineralogist, 2022).", "The measured linear thermal expansion is 2.6 × 10⁻⁶/K, in the basal plane, at 298 K, by diffraction, on a powder (assessed by Ehlers et al., American Mineralogist, 2022).", "The measured refractive index is 1.983, for visible light polarised along c (assessed by Fleischer et al., U.S. Geological Survey Bulletin 1627, 1984).", "The measured refractive index is 1.925, for visible light polarised in the basal plane (assessed by Fleischer et al., U.S. Geological Survey Bulletin 1627, 1984).", "The measured elastic constants are C₁₁ = 423.7 GPa, C₁₂ = 70.3 GPa, C₁₃ = 149.5 GPa, C₃₃ = 490 GPa, C₄₄ = 113.6 GPa and C₆₆ = 48.5 GPa, from ultrasonic wave velocities, on nonmetamict single crystals (Özkan et al., Journal of Applied Physics, 1974).", "A measured enthalpy of formation is usually for about 298 K, and from the elements in their standard states. It includes zero-point motion and the heat that the compound and its elements take up from 0 K, which a calculated formation energy leaves out.", "A measured gap includes the effects of vibrations and of spin–orbit coupling, which usually narrow it, and an optical one is lower again by the exciton's binding. Where the gap is indirect, a value that isn't said to be direct or indirect may be the lowest direct gap.", "Measured: band gap 6.5 eV (body-centred tetragonal, approximate experimental value).", "Measured: band gap 6.5 eV (body-centred tetragonal, approximate).", "Measured: density 4.7 g/cm³ (zircon, 298 K).", "Measured: density 4.6 g/cm³ (zircon, pycnometry).", "Measured: density 4.56 g/cm³ (tetragonal, 293 K).", "Measured: formation enthalpy -2033.4 kJ/mol (zircon).", "Measured: formation enthalpy -2024 kJ/mol (298 K, NIST-JANAF thermochemical tables).", "Measured: formation enthalpy -486 kcal/mol (zircon, 298 K).", "Measured: volume 10.94 Å³/atom (diffraction).", "Measured: volume 10.90 Å³/atom (diffraction)."], "structure": {"origin_choice": 2, "cell": {"a": 6.624, "c": 5.989}, "sites": [["Zr", "4a", 0, 0.75, 0.125], ["Si", "4b", 0, 0.25, 0.375], ["O", "16h", 0, 0.066, 0.1959]], "relaxed_in": "r²SCAN", "before_relaxation": {"source": "a measured one from the Crystallography Open Database", "space_group": "I4_1/amd", "origin_choice": 2, "cell": {"a": 6.614, "c": 5.985}, "sites": [["Zr", "4a", 0, 0.75, 0.125], ["Si", "4b", 0, 0.25, 0.375], ["O", "16h", 0, 0.0658, 0.1954]]}}, "notes_on_the_results": {"notes": ["Through its 8 O, Zr shares edges with 4 Zr and 2 Si, and corners with 4 Si. Through its 4 O, Si shares edges with 2 Zr, and corners with 4 Zr.", "Learned potentials relaxed some other structures of this formula and put them higher, and DFT didn't calculate them. The nearest are in space groups I4_1/a and P2/c, and are estimated to lie about 70 and 185 meV per atom higher.", "The relaxed crystal is itself among the listed phases, one from the Materials Project, and the Materials Project or the COD lists a sample in its space group.", "No moments survive from a start with parallel spins.", "The band gap is indirect, from Γ to a point near k = (0.42, 0.39, 0.45). The least direct gap lies at Γ. Here k is in the reciprocal axes of the conventional cell."]}, "run_times": {"relaxation_and_ground_state": ["r²SCAN single point, 2 runs (12 atoms): 6 s (4×4×4 k-mesh, spin-polarised) and 8 s (7×7×7 k-mesh) on 4 vCPUs (AMD EPYC).", "r²SCAN relaxation (12 atoms, 4×4×4 k-mesh, 4 steps): 7 s on 4 vCPUs (AMD EPYC).", "r²SCAN single point with band energies, 3 runs (12 atoms, 4×4×4 k-mesh): from 7 s (bands at 60 k-points) to 8 s (bands at 31 k-points) on 4 vCPUs (AMD EPYC), summing to 22 s.", "Together these used 2.9 vCPU-minutes."]}}